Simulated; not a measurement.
{"series": "Crystals in I4_1md with 2 Ir, 2 La and 2 X in the primitive cell: Hall coefficients", "what_changes": "the element X, and at times its site or the structure's type", "about": "These values are gathered from the members' own records, and the series may have further members that aren't given here. A pair of members is compared in the methods that have both. The methods disagree on it if two put it in opposite orders, each by more than any stated margin, and it's otherwise too close to tell if one is within that margin. Signs are counted likewise. A percentage is null where the mean size is within the margin. Agreement between methods doesn't show that they're right.", "quantities": [{"quantity": "the mean weak-field Hall coefficient at 295 K, for equal mean free paths, in 1e-10 m³/C", "methods_and_checks": ["Plane-wave PAW DFT, on perfect crystals at zero pressure, some of which may really be disordered, or stable only at another pressure or temperature. The main method is r²SCAN. Every method takes the main one's 0 K lattice. The transport is semiclassical, and the scattering isn't calculated: all states are assumed to have equal paths. The mean is a third of the Hall tensor's trace, and is negative for electrons. Our Hall coefficients missed their lab check, which was fixed beforehand for equal paths. In 15 nonmagnetic compounds at room temperature, two of them silicides and none an aluminide, the main method's differed from the measured ones by a median 59%, with one sign wrong, and 5 of 14 elements' signs were wrong too. For equal times the compounds' differed by 57%, with no sign wrong. With the phonons' own scattering they differed by 39%, with no sign wrong, in the 14 that gave a value. Most of the measurements are of films or were read off figures, and three doubtful ones were left out. Other studies of three of our worst misses, which we looked for only afterwards, differ from those used by up to tenfold and lie nearer to ours, so these figures may overstate our errors up to twofold."], "members": [{"member": "LaIrP (I4_1md)", "note": "In HSE06 the program warned of a possible lower state, with a gap or unpaired spins, though true metals can get that warning too. None was searched for. For a field along at least one axis, the Hall coefficient's sign depends on the scattering.", "r²SCAN": 2.1, "PBEsol": 1.99, "LAK": 2.1, "HSE06": 2.25, "r²SCAN with spin–orbit coupling": 2.17}, {"member": "LaIrGe (I4_1md)", "note": "In HSE06 the program warned of a possible lower state, with a gap or unpaired spins, though true metals can get that warning too. None was searched for. In r²SCAN its bands' parts of the mean Hall coefficient for equal paths nearly cancel, so unequal scattering could change even its sign.", "r²SCAN": 1.97, "PBEsol": -0.717, "LAK": 3.1, "HSE06": 0.327, "r²SCAN with spin–orbit coupling": 4.5}, {"member": "LaIrAs (I4_1md)", "note": "In HSE06 the program warned of a possible lower state, with a gap or unpaired spins, though true metals can get that warning too. None was searched for. For a field along at least one axis, the Hall coefficient's sign depends on the scattering.", "r²SCAN": 2.59, "PBEsol": 2.4, "LAK": 2.58, "HSE06": 2.75, "r²SCAN with spin–orbit coupling": 2.53}], "agreement": {"margin": 0.05, "all methods": {"on_each_member's_sign": {"agree": 2, "disagree": 1}, "on_each_pair's_order": {"agree": 1, "disagree": 2}}, "PBEsol against r²SCAN": {"on_each_member's_sign": {"agree": 2, "disagree": 1}, "on_each_pair's_order": {"agree": 3, "disagree": 0}, "mean_difference": -0.996, "mean_absolute_difference_as_percent_of_the_mean_size": 44.8, "mean_absolute_difference_in_changes_between_members_as_percent_of_their_mean_size": 415.6}, "LAK against r²SCAN": {"on_each_member's_sign": {"agree": 3, "disagree": 0}, "on_each_pair's_order": {"agree": 1, "disagree": 2}, "mean_difference": 0.373, "mean_absolute_difference_as_percent_of_the_mean_size": 17.1, "mean_absolute_difference_in_changes_between_members_as_percent_of_their_mean_size": 183.9}, "HSE06 against r²SCAN": {"on_each_member's_sign": {"agree": 3, "disagree": 0}, "on_each_pair's_order": {"agree": 3, "disagree": 0}, "mean_difference": -0.444, "mean_absolute_difference_as_percent_of_the_mean_size": 29.3, "mean_absolute_difference_in_changes_between_members_as_percent_of_their_mean_size": 290.8}, "r²SCAN with spin–orbit coupling against r²SCAN": {"on_each_member's_sign": {"agree": 3, "disagree": 0}, "on_each_pair's_order": {"agree": 1, "disagree": 2}, "mean_difference": 0.847, "mean_absolute_difference_as_percent_of_the_mean_size": 39.9, "mean_absolute_difference_in_changes_between_members_as_percent_of_their_mean_size": 417.7}}}, {"quantity": "the mean weak-field Hall coefficient at 295 K, for equal relaxation times, in 1e-10 m³/C", "methods_and_checks": ["Plane-wave PAW DFT, on perfect crystals at zero pressure, some of which may really be disordered, or stable only at another pressure or temperature. The main method is r²SCAN. Every method takes the main one's 0 K lattice. The transport is semiclassical, and the scattering isn't calculated: all states are assumed to have equal times. The mean is a third of the Hall tensor's trace, and is negative for electrons. Our Hall coefficients missed their lab check, which was fixed beforehand for equal paths. In 15 nonmagnetic compounds at room temperature, two of them silicides and none an aluminide, the main method's differed from the measured ones by a median 59%, with one sign wrong, and 5 of 14 elements' signs were wrong too. For equal times the compounds' differed by 57%, with no sign wrong. With the phonons' own scattering they differed by 39%, with no sign wrong, in the 14 that gave a value. Most of the measurements are of films or were read off figures, and three doubtful ones were left out. Other studies of three of our worst misses, which we looked for only afterwards, differ from those used by up to tenfold and lie nearer to ours, so these figures may overstate our errors up to twofold."], "members": [{"member": "LaIrP (I4_1md)", "note": "In HSE06 the program warned of a possible lower state, with a gap or unpaired spins, though true metals can get that warning too. None was searched for. For a field along at least one axis, the Hall coefficient's sign depends on the scattering.", "r²SCAN": 0.951, "PBEsol": 0.836, "LAK": 0.5, "HSE06": 0.641, "r²SCAN with spin–orbit coupling": 1.41}, {"member": "LaIrGe (I4_1md)", "note": "In HSE06 the program warned of a possible lower state, with a gap or unpaired spins, though true metals can get that warning too. None was searched for. In r²SCAN its bands' parts of the mean Hall coefficient for equal paths nearly cancel, so unequal scattering could change even its sign.", "r²SCAN": 3.08, "PBEsol": 2.47, "LAK": 3.69, "HSE06": 2.92, "r²SCAN with spin–orbit coupling": 3.22}, {"member": "LaIrAs (I4_1md)", "note": "In HSE06 the program warned of a possible lower state, with a gap or unpaired spins, though true metals can get that warning too. None was searched for. For a field along at least one axis, the Hall coefficient's sign depends on the scattering.", "r²SCAN": 1.44, "PBEsol": 1.31, "LAK": 1.24, "HSE06": 1.4, "r²SCAN with spin–orbit coupling": 1.68}], "agreement": {"margin": 0.05, "all methods": {"on_each_member's_sign": {"agree": 3, "disagree": 0}, "on_each_pair's_order": {"agree": 3, "disagree": 0}}, "PBEsol against r²SCAN": {"on_each_member's_sign": {"agree": 3, "disagree": 0}, "on_each_pair's_order": {"agree": 3, "disagree": 0}, "mean_difference": -0.285, "mean_absolute_difference_as_percent_of_the_mean_size": 15.6, "mean_absolute_difference_in_changes_between_members_as_percent_of_their_mean_size": 23.3}, "LAK against r²SCAN": {"on_each_member's_sign": {"agree": 3, "disagree": 0}, "on_each_pair's_order": {"agree": 3, "disagree": 0}, "mean_difference": -0.0137, "mean_absolute_difference_as_percent_of_the_mean_size": 23.0, "mean_absolute_difference_in_changes_between_members_as_percent_of_their_mean_size": 49.8}, "HSE06 against r²SCAN": {"on_each_member's_sign": {"agree": 3, "disagree": 0}, "on_each_pair's_order": {"agree": 3, "disagree": 0}, "mean_difference": -0.17, "mean_absolute_difference_as_percent_of_the_mean_size": 9.3, "mean_absolute_difference_in_changes_between_members_as_percent_of_their_mean_size": 12.7}, "r²SCAN with spin–orbit coupling against r²SCAN": {"on_each_member's_sign": {"agree": 3, "disagree": 0}, "on_each_pair's_order": {"agree": 3, "disagree": 0}, "mean_difference": 0.28, "mean_absolute_difference_as_percent_of_the_mean_size": 15.3, "mean_absolute_difference_in_changes_between_members_as_percent_of_their_mean_size": 15.0}}}, {"quantity": "the transverse magnetoresistance at 295 K, in 10 T and for a path of 10 nm, in %", "methods_and_checks": ["Plane-wave PAW DFT, on perfect crystals at zero pressure, some of which may really be disordered, or stable only at another pressure or temperature. The main method is r²SCAN. Every method takes the main one's 0 K lattice. The transport is semiclassical, and the scattering isn't calculated: all states are assumed to have equal paths. It's a mean over three axes at right angles, and has no lab check."], "members": [{"member": "LaIrP (I4_1md)", "note": "In HSE06 the program warned of a possible lower state, with a gap or unpaired spins, though true metals can get that warning too. None was searched for.", "r²SCAN": 2.0, "PBEsol": 2.0, "LAK": 2.0, "HSE06": 1.9, "r²SCAN with spin–orbit coupling": 2.2}, {"member": "LaIrGe (I4_1md)", "note": "In HSE06 the program warned of a possible lower state, with a gap or unpaired spins, though true metals can get that warning too. None was searched for.", "r²SCAN": 1.4, "PBEsol": 1.4, "LAK": 1.4, "HSE06": 1.5, "r²SCAN with spin–orbit coupling": 1.4}, {"member": "LaIrAs (I4_1md)", "note": "In HSE06 the program warned of a possible lower state, with a gap or unpaired spins, though true metals can get that warning too. None was searched for.", "r²SCAN": 1.7, "PBEsol": 1.7, "LAK": 1.8, "HSE06": 1.7, "r²SCAN with spin–orbit coupling": 2.0}], "agreement": {"margin": 0.01, "all methods": {"on_each_member's_sign": {"agree": 3, "disagree": 0}, "on_each_pair's_order": {"agree": 3, "disagree": 0}}, "PBEsol against r²SCAN": {"on_each_member's_sign": {"agree": 3, "disagree": 0}, "on_each_pair's_order": {"agree": 3, "disagree": 0}, "mean_difference": 0.0, "mean_absolute_difference_as_percent_of_the_mean_size": 0.0, "mean_absolute_difference_in_changes_between_members_as_percent_of_their_mean_size": 0.0}, "LAK against r²SCAN": {"on_each_member's_sign": {"agree": 3, "disagree": 0}, "on_each_pair's_order": {"agree": 3, "disagree": 0}, "mean_difference": 0.0333, "mean_absolute_difference_as_percent_of_the_mean_size": 2.0, "mean_absolute_difference_in_changes_between_members_as_percent_of_their_mean_size": 16.7}, "HSE06 against r²SCAN": {"on_each_member's_sign": {"agree": 3, "disagree": 0}, "on_each_pair's_order": {"agree": 3, "disagree": 0}, "mean_difference": 0.0, "mean_absolute_difference_as_percent_of_the_mean_size": 3.9, "mean_absolute_difference_in_changes_between_members_as_percent_of_their_mean_size": 33.3}, "r²SCAN with spin–orbit coupling against r²SCAN": {"on_each_member's_sign": {"agree": 3, "disagree": 0}, "on_each_pair's_order": {"agree": 3, "disagree": 0}, "mean_difference": 0.167, "mean_absolute_difference_as_percent_of_the_mean_size": 9.8, "mean_absolute_difference_in_changes_between_members_as_percent_of_their_mean_size": 50.0}}}]}